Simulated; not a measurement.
{"formula": "Rb3Ce2ThS6", "space_group": "C2/m", "property": "Bader charges", "method": {"name": "r²SCAN+rVV10, with Bader's analysis of the density", "program": "our DFT code", "known_error": "In our tests on over 100 crystals, our DFT code's and VASP's mean charges of an element differed by 0.01 e in the median, and by about 0.3 e at most, in perchlorates, where our DFT code's match a calculation with all the electrons."}, "notes": ["A Bader charge is not an oxidation state: in a salt it's usually smaller, and in an alloy it also counts how the atoms share the space.", "Our own script averages the atoms' charges, and gives any maximum of the density on a bond between two like atoms of a non-metal or metalloid to those atoms.", "Electrons between the atoms, as in an electride, count as an atom's unless the density has a maximum there.", "The values leave out spin–orbit coupling.", "The remaining notes are on the crystal's structure and ground state.", "r²SCAN leaves the 4f electron of trivalent Ce at the Fermi level, which can make an insulator a metal. A partly filled 4f shell has several states in r²SCAN, and a calculation can end in one that is up to 0.1 eV per atom above the lowest.", "r²SCAN+rVV10 can give a metal moments that are too large, or that the real one lacks, and can choose the wrong order."], "caution": "The crystal's structure or ground state is in some doubt; see the notes after the results.", "structure": {"cell": {"a": 7.289, "b": 12.625, "c": 7.998, "beta": 107.68}, "sites": [["Rb", "2a", 0, 0, 0], ["Rb", "4g", 0, 0.3309, 0], ["Ce", "4h", 0, 0.1665, 0.5], ["Th", "2d", 0, 0.5, 0.5], ["S", "4i", 0.2424, 0, 0.7021], ["S", "8j", 0.2297, 0.3375, 0.7013]], "relaxed_in": "r²SCAN+rVV10", "starting_structure": "a calculated one from the Alexandria database"}, "values": {"mean_charges_e": {"Rb": 0.78, "Ce": 1.8, "Th": 2.29, "S": -1.37}, "mean_basin_volumes_Å3": {"Rb": 27.9, "Ce": 21.5, "Th": 21.7, "S": 33.7}}, "ground_state": {"method": "r²SCAN+rVV10", "program": "our DFT code", "energy_above_hull_meV_per_atom": 19, "magnetic_order": "antiferromagnetic", "kind_of_order_is_decided_in_this_method": false}, "notes_on_the_results": {"notes": ["The remaining notes are on the crystal's structure and ground state.", "The magnetic order is undecided, since the lowest states are too close to rank with confidence.", "The ground state's Fermi level lies about 0.3 eV above a gap of about 0.4 eV, with 2 electrons between them for every 24 atoms."]}, "run_times": {"this_property": ["Our DFT code, r²SCAN+rVV10 single point with Bader charges (24 atoms, 147 k-points, spin-polarised): 3.8 min on 16 vCPUs (Intel Xeon)."]}}